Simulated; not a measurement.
{"material": "amorphous Si₆₇La₃₃ oxynitride with 39% N", "nominal_atomic_percent": {"La": 13.01, "N": 23.62, "O": 36.94, "Si": 26.42}, "how_its_cells_were_made": "The learned potential PET-MAD-S 1.6 cooled 6 melts of about 100 atoms (starting temperature 3700 to 4300 K) at 81 to 94 K/ps, with its pressure corrected to DFT's, to 45% of their starting temperature, and then to 300 K in a few ps. VASP, in r²SCAN+rVV10 without spin, then relaxed each glass's atoms and volume at 0 K. Springs kept the hot anions from pairing. So fast a quench leaves more disorder than a real glass has, and the composition may really crystallise or unmix.", "cell": "Number 2 of 6. One cell's values scatter about the glass's.", "atoms_in_the_cell": {"La": 13, "N": 25, "O": 38, "Si": 28}, "structure": {"method": "A learned potential's quench, last relaxed in r²SCAN+rVV10 by our DFT code.", "cubic_cell_side_angstrom": 11.139, "positions_angstrom": {"La": [[7.75, 10.89, 1.91], [4.43, 8.32, 1.7], [7.04, 2.66, 9.09], [10.37, 6.17, 2.39], [2.66, 10.61, 10.22], [7.55, 8.04, 4.58], [0.51, 2.63, 8.5], [5.49, 10.08, 7.36], [3.95, 5.49, 4.35], [4.83, 2.67, 1.74], [0.08, 9.39, 7.16], [0.56, 7.11, 10.04], [6.45, 2.46, 5.42]], "N": [[4.84, 9.5, 10.11], [2.62, 8.04, 9.96], [4.47, 9.59, 3.87], [3.37, 1.13, 3.66], [2.61, 9.81, 6.22], [0.11, 2.77, 10.86], [9.91, 0.41, 0.69], [8.38, 3.2, 0.03], [1.83, 9.96, 3.44], [11.04, 8.07, 4.2], [1.29, 0.98, 1.65], [0.84, 6.97, 6.65], [4.65, 5.4, 6.67], [3.55, 3.41, 5.5], [5.67, 3.92, 3.56], [6.74, 8.76, 0.9], [3.67, 4.68, 10.83], [8.61, 1.87, 4.31], [10.09, 2.44, 2.12], [8.23, 4.41, 2.56], [9.23, 8.84, 11.02], [10.38, 10.96, 3.45], [2.35, 3.54, 1.67], [9.74, 11.11, 6.24], [8.6, 6.19, 0.54]], "O": [[11.14, 9.21, 1.63], [7.95, 10.32, 4.35], [10.21, 4.22, 4.11], [7.64, 5.39, 4.95], [0.44, 9.74, 10.27], [1.18, 5.58, 4.28], [2.08, 1.37, 6.19], [9.5, 1.83, 8.39], [6.26, 6.57, 3.2], [6.91, 0.04, 10.89], [7.85, 3.76, 7.02], [9.37, 10.41, 8.72], [5.27, 0.44, 5.51], [7.32, 0.59, 7.53], [2.47, 2.15, 10.46], [4.97, 2.39, 10.35], [3.47, 6.12, 1.99], [5.68, 7.91, 5.95], [5.34, 2.78, 7.42], [8.75, 8.0, 2.47], [2.61, 7.67, 4.59], [6.23, 4.75, 0.75], [5.98, 4.82, 9.31], [1.25, 0.09, 8.15], [5.06, 6.92, 10.77], [4.89, 7.63, 8.26], [3.14, 3.54, 8.38], [7.19, 6.42, 7.29], [5.87, 0.78, 2.92], [1.11, 5.86, 0.85], [0.44, 4.19, 6.39], [7.26, 9.01, 9.24], [3.52, 10.71, 1.38], [9.56, 5.81, 6.59], [3.77, 0.25, 8.1], [9.81, 7.94, 8.51], [0.11, 5.17, 8.68], [1.25, 2.79, 4.26]], "Si": [[8.89, 8.97, 9.33], [4.25, 7.95, 9.72], [9.78, 2.35, 0.4], [8.19, 7.81, 0.91], [6.87, 5.07, 3.47], [10.79, 0.88, 2.15], [2.65, 2.16, 4.88], [3.65, 3.2, 9.92], [2.95, 9.32, 4.64], [10.49, 9.94, 0.28], [11.08, 5.64, 7.15], [4.17, 3.83, 7.04], [9.18, 0.29, 4.69], [2.49, 0.12, 2.52], [5.28, 5.31, 10.63], [8.95, 0.48, 7.65], [7.92, 4.64, 0.82], [6.43, 9.67, 10.58], [1.08, 7.14, 5.01], [2.51, 0.09, 7.09], [0.19, 9.48, 3.27], [1.47, 2.48, 0.7], [4.82, 0.1, 3.99], [0.54, 4.12, 4.77], [8.05, 5.25, 6.56], [9.17, 3.12, 3.34], [5.56, 6.71, 7.09], [2.59, 5.11, 1.05]]}}, "density": {"method": "The volume that VASP's r²SCAN+rVV10 gave after the learned potential's quench.", "known_error": "It was 4% from the measured density (root mean square) in 45 oxide glasses and dense films.", "g_per_cm3": 4.27}, "thermal_conductivity": {"method": "Calculated by the harmonic theory of Allen and Feldman, in r²SCAN+rVV10 without spin, by our plane-wave PAW DFT code. That relaxed the cell's atoms again at its volume, to 0.003 eV/Å, and found its force constants by perturbation theory, at 500 eV and Γ. They were interpolated to 4×4×4 wavevectors, with the long-ranged forces of the Born charges. A mode's diffusivity sums its couplings to the others by the heat flux, and we gave that sum's delta function a Gaussian's standard deviation of 1.3 meV, which is four spacings of the lower half of the modes. The modes have Bose–Einstein statistics, and the structure is frozen at every temperature. Anharmonicity, the long free paths of sound waves, any electrons' heat and a film's interfaces are left out.", "known_error": "It usually reads low, and it failed its check on films. For about 55 bulk oxide glasses at room temperature, it gave a median 0.8 of the measured value, and 0.65 to 1.1 for eight in ten. About a quarter of those were measured as diffusivities, which we multiplied by our own heat capacities. For 19 oxide and nitride films the median was 0.8 too, but that range was 0.5 to 1.6, and it predicted the changes between one laboratory's films no better than assuming none. In–Zn and In–Ga–Zn oxides read 0.45 to 0.75, and no oxide of Hf or Zr could be checked. Other temperatures are nearly unchecked, and the cold values can be much lower still, as Si₃N₄'s was at 100 K.", "at_300_k_w_per_m_k": 0.71, "along_x_y_and_z_at_300_k_w_per_m_k": [0.66, 0.76, 0.711], "by_temperature_w_per_m_k": {"100 K": 0.336, "150 K": 0.475, "200 K": 0.577, "250 K": 0.653, "300 K": 0.71, "400 K": 0.788, "500 K": 0.836, "600 K": 0.867}}, "dielectric_response": {"method": "Perturbation theory in r²SCAN+rVV10 by our DFT code, on a shifted 2×2×2 mesh, with the ions' part from the harmonic modes at Γ. One soft mode can dominate that part in a cell.", "known_error": "These weren't themselves checked against measurements. In 356 oxide cells both constants were a median 2% above those of a method in VASP, whose static constant erred by about 25% against measured oxides. That one was 1.6 to 1.8 times too high for five of nine films with much La or Zr, and only 0.4 to 0.6 of the four highest measured constants, those of Nb₂O₅, SrTa₂O₆, LaLuO₃ and a bismuth borate.", "electronic_dielectric_constant": 3.74, "static_dielectric_constant": 13.9, "mean_born_charges_e": {"La": 4.02, "N": -2.47, "O": -2.12, "Si": 3.22}}, "run_times": ["r²SCAN+rVV10 relaxation, perturbation theory with a field and Allen–Feldman sums in our DFT code (104 atoms): 483 s on 16 vCPUs (AMD EPYC)."]}